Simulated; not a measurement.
{"formula": "Ta", "space_group": "Im-3m", "property": "the thermal expansion, the Grüneisen parameter, and the volume and bulk modulus when warm", "method": {"name": "quasi-harmonic phonons, starting from the crystal as relaxed in r²SCAN", "program": "The DFT code; the learned potential PET-OMAD; the learned potential PET-MAD; the learned potential PET-OMat", "settings": {"functional": "r2SCAN", "axes": false}, "run_in": "r²SCAN", "by_quantity": ["bulk modulus: r²SCAN, Reuss's bound at 300 K", "Grüneisen parameter, linear thermal expansion: r²SCAN, quasi-harmonic to first order, at 300 K", "heat capacity: r²SCAN, quasi-harmonic to first order, at constant pressure, with the electrons' part, if any, at 300 K", "mean linear thermal expansion: r²SCAN, quasi-harmonic to first order"], "in_general": "Phonons at a few wavevectors are calculated with the crystal pulled and pushed, after relaxing it in the chosen functional. Grüneisen's relation gives the expansion, at the volume of 0 K. Further anharmonicity and magnetic disorder are left out. For 50 simple crystals at 300 K, PBEsol and r²SCAN were typically 5–10% off measurement, and one time in ten a quarter off (Adachi, 2009; Corruccini and Gniewek, 1961; others). The DFT code gives the forces and stresses. Our own scripts take the compliance and the phonons by finite differences, and sum over the modes. Learned potentials, on structures that they relaxed, usually guide the choice of wavevectors and swelling.", "caveats": ["Learned potentials only chose its wavevectors and screened its stability.", "This first-order formula was chosen here over the full quasi-harmonic one because it matched measured expansions better, and this crystal may have been among those compared."]}, "values": {"mean_linear_thermal_expansion_at_300_K_by_r²SCAN_in_10⁻⁶/K": 6.5, "mean_linear_thermal_expansion_from_300_to_1000_K_by_r²SCAN_in_10⁻⁶/K": 6.8, "mean_Grüneisen_parameter_at_300_K_by_r²SCAN": 1.69, "thermal_pressure_coefficient_at_300_K_by_r²SCAN_in_MPa/K": 3.9, "Reuss_bulk_modulus_at_300_K_by_r²SCAN_in_GPa": "197.8 (and 201.4 at 0 K without vibrations)", "heat_capacity_at_constant_pressure_at_300_K_by_r²SCAN_in_J/(K·mol_of_atoms)": 25.4, "volume_at_300_K_with_vibrations_by_r²SCAN_in_Å³_per_atom": "18.16 (and 18.05 without them)", "mean_linear_thermal_expansion_at_300_K_in_the_full_quasi-harmonic_approximation_by_r²SCAN_in_10⁻⁶/K": 6.7, "share_of_the_positive_part_of_the_expansion_at_300_K_that_modes_with_a_negative_Grüneisen_parameter_cancel_by_r²SCAN_in_%": 0}, "structure": {"cell": {"a": 3.305}, "sites": [["Ta", "2a", 0, 0, 0]], "relaxed_in": "r²SCAN", "starting_structure": "a measured one from the Crystallography Open Database"}, "notes_on_the_results": {"notes": ["Thermal expansion, quasi-harmonic to first order, in the DFT code with r²SCAN. The phonons are frozen waves at 6 special wavevectors, in supercells of up to 8 atoms, with the crystal pulled and pushed by up to 0.8%. The wavevectors were chosen by the learned potentials PET-OMAD and PET-MAD, which give 7.8 and 6.4 × 10⁻⁶/K for the mean coefficient, on structures that the potentials relaxed and DFT didn't. In our tests such a set typically missed a denser one's mean coefficient by 1%, and one time in ten by 4%.", "At 300 K the mean linear coefficient is 6.5 × 10⁻⁶/K. The mean coefficient is 5.1 at 100 K, 6.2 at 200 K, 6.6 at 400 K, 6.7 at 500 K, 6.8 at 700 K, 7.0 at 1000 K and 7.2 at 1300 K, and averages 6.8 from 300 to 1000 K. The modes and the stiffness are kept as at 0 K, so a real crystal's coefficient usually rises further when hot.", "At 300 K the coefficient is the mean Grüneisen parameter, 1.69, times the heat capacity, 2.31 J/(K cm³), over three times the bulk modulus, 200.5 GPa by Reuss's bound, all at the volume that zero-point motion gives at 0 K. The first two multiply to the thermal pressure coefficient, by which the pressure rises at fixed volume: 3.90 MPa/K. The full quasi-harmonic approximation, which lets the crystal soften as it swells and here, as a simplification, takes each frequency as a straight line in the strain, gives 6.7 × 10⁻⁶/K, which is no surer.", "The lowest third of the modes, at 78 cm⁻¹ on average, have a Grüneisen parameter of 1.46, and add 1.8 × 10⁻⁶/K to the mean coefficient. For the middle third (123 cm⁻¹) those are 1.45 and 1.8, and for the highest (145 cm⁻¹) 2.22 and 2.7. In our test, a finer set of wavevectors typically moved such a parameter by under 0.1, but by up to 0.4, and a frequency by up to 6%. The electrons add 0.2 × 10⁻⁶/K to the mean coefficient. No mode at these wavevectors has a negative Grüneisen parameter.", "Zero-point motion changes the static crystal's volume by +0.17%, and warming to 300 K by a further +0.44%, which makes 18.16 Å³ per atom. That takes the bulk modulus from the static crystal's 201.4 GPa to 197.8. The heat capacity at 300 K is 25.2 J/(K·mol of atoms) at constant volume, and 25.4 at constant pressure. Of each, 0.9 is the electrons'.", "The calculated modes' frequencies follow, in cm⁻¹ at the volume of 0 K, with each one's Grüneisen parameter under an even pressure in brackets. At q = (1/4, 0, 0), which stands for 9.4% of the zone: 2 × 48 (1.78), 90 (1.90). At q = (1/2, 1/4, 0), which stands for 37.5% of the zone: 92 (1.44), 130 (1.04), 138 (2.31). At q = (3/4, 1/4, 1/4), which stands for 12.5% of the zone: 100 (0.42), 2 × 141 (2.02). At q = (1/4, 1/4, 1/4), which stands for 12.5% of the zone: 2 × 65 (1.47), 137 (1.70). At q = (1/2, 1/2, 1/4), which stands for 18.8% of the zone: 102 (1.63), 120 (1.68), 141 (2.88). At q = (3/4, 0, 0), which stands for 9.4% of the zone: 151 (1.93), 2 × 161 (1.81). Here q is in the reciprocal axes of the conventional cell.", "In DFT the crystal is stable at the wavevectors that were calculated, near the volume that zero-point motion gives it, and hasn't been tested elsewhere. The electrons are smeared by 0.25 eV, which can hide an instability that comes from states near the Fermi level. The crystal is stable throughout the zone in the learned potentials PET-OMAD, PET-MAD and PET-OMat, on structures that the potentials relaxed and DFT didn't. Left out are defects, melting and other changes of phase, and any anharmonicity beyond the modes' shift with strain."], "on_the_method": {"caveats": ["The wavevectors were chosen by the learned potentials PET-OMAD and PET-MAD, which give 7.8 and 6.4 × 10⁻⁶/K for the mean coefficient, on structures that the potentials relaxed and DFT didn't. In our tests such a set typically missed a denser one's mean coefficient by 1%, and one time in ten by 4%.", "For the middle third (123 cm⁻¹) those are 1.45 and 1.8, and for the highest (145 cm⁻¹) 2.22 and 2.7. In our test, a finer set of wavevectors typically moved such a parameter by under 0.1, but by up to 0.4, and a frequency by up to 6%."]}}, "run_times": {"this_calculation": ["The learned potential PET-OMAD, relaxation, and quasi-harmonic phonons in supercells (1-atom unit cell): 18 s on 4 vCPUs (AMD EPYC).", "The learned potential PET-MAD, relaxation, and quasi-harmonic phonons in supercells (1-atom unit cell): 24 s on 4 vCPUs (AMD EPYC).", "The learned potential PET-OMat, relaxation, and quasi-harmonic phonons in supercells (1-atom unit cell): 20 s on 4 vCPUs (AMD EPYC).", "r²SCAN single point, 18 runs: from 3 s (1 atom, 24×24×24 k-mesh) to 50 s (8 atoms, 196 k-points) on 4 vCPUs, summing to 9.2 min.", "Together these used 41 vCPU-minutes."]}}